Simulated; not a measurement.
{"series": "Competing phases: rutile TiO₂ with n times 2 N for O and 1 O vacancy, in the lowest arrangement found, stress-free", "what_changes": "the share", "about": "These values are gathered from the members' own records, and the series may have further members that aren't given here. A pair of members is compared in the methods that have both. The methods disagree on it if two put it in opposite orders, each by more than any stated margin, and it's otherwise too close to tell if one is within that margin. Signs are counted likewise. A percentage is null where the mean size is within the margin. Agreement between methods doesn't show that they're right.", "quantities": [{"quantity": "the anatase phase's energy over the rutile one's, in meV per formula unit", "methods_and_checks": [{"for": ["n = 0"], "about": "DFT in VASP at 0 K, in small ordered cells, from structures that the learned potential PET-MAD proposed. Each functional has its own relaxations, but for HSE06, which is on the r²SCAN+rVV10 structures. Of the checks against measurements that bear on such cells, r²SCAN+rVV10 passed none and missed 1, as the members' records say. Every method here puts undoped anatase, brookite and α-PbO₂-type TiO₂ below rutile, though all three are measured to lie above it."}, {"for": ["n = 1 in 16 formula units, Ti₁₆O₂₉N₂", "n = 1 in 8 formula units, Ti₈O₁₃N₂"], "about": "DFT in VASP at 0 K, in small ordered cells, from structures that the learned potential PET-MAD proposed. Each functional has its own relaxations, but for HSE06, which is on the r²SCAN+rVV10 structures. Of the checks against measurements that bear on such cells, r²SCAN+rVV10 passed none and missed 1, as the members' records say. A doped cell is one arrangement in one shape of cell, either of which can decide the sign of a change. Every method here puts undoped anatase, brookite and α-PbO₂-type TiO₂ below rutile, though all three are measured to lie above it."}], "members": [{"member": "n = 0", "r²SCAN+rVV10": -4.3, "PBEsol": -62.8, "LDA": -34.6, "HSE06": -91.3}, {"member": "n = 1 in 16 formula units, Ti₁₆O₂₉N₂", "r²SCAN+rVV10": -29.8, "PBEsol": -83.6, "LDA": -55.5, "HSE06": -117.9}, {"member": "n = 1 in 8 formula units, Ti₈O₁₃N₂", "r²SCAN+rVV10": -70.5, "PBEsol": -120.6, "LDA": -87.3, "HSE06": -168.7}], "agreement": {"margin": 1.5, "all methods": {"on_each_member's_sign": {"agree": 3, "disagree": 0}, "on_each_pair's_order": {"agree": 3, "disagree": 0}}, "PBEsol against r²SCAN+rVV10": {"on_each_member's_sign": {"agree": 3, "disagree": 0}, "on_each_pair's_order": {"agree": 3, "disagree": 0}, "mean_difference": -54.1, "mean_absolute_difference_as_percent_of_the_mean_size": 155.3, "mean_absolute_difference_in_changes_between_members_as_percent_of_their_mean_size": 12.7}, "LDA against r²SCAN+rVV10": {"on_each_member's_sign": {"agree": 3, "disagree": 0}, "on_each_pair's_order": {"agree": 3, "disagree": 0}, "mean_difference": -24.3, "mean_absolute_difference_as_percent_of_the_mean_size": 69.6, "mean_absolute_difference_in_changes_between_members_as_percent_of_their_mean_size": 20.4}, "HSE06 against r²SCAN+rVV10": {"on_each_member's_sign": {"agree": 3, "disagree": 0}, "on_each_pair's_order": {"agree": 3, "disagree": 0}, "mean_difference": -91.1, "mean_absolute_difference_as_percent_of_the_mean_size": 261.3, "mean_absolute_difference_in_changes_between_members_as_percent_of_their_mean_size": 16.9}}}, {"quantity": "the α-PbO₂-type phase's energy over the rutile one's, in meV per formula unit", "methods_and_checks": [{"for": ["n = 0"], "about": "DFT in VASP at 0 K, in small ordered cells, from structures that the learned potential PET-MAD proposed. Each functional has its own relaxations, but for HSE06, which is on the r²SCAN+rVV10 structures. Of the checks against measurements that bear on such cells, r²SCAN+rVV10 passed none and missed 1, as the members' records say. Every method here puts undoped anatase, brookite and α-PbO₂-type TiO₂ below rutile, though all three are measured to lie above it."}, {"for": ["n = 1 in 16 formula units, Ti₁₆O₂₉N₂", "n = 1 in 8 formula units, Ti₈O₁₃N₂"], "about": "DFT in VASP at 0 K, in small ordered cells, from structures that the learned potential PET-MAD proposed. Each functional has its own relaxations, but for HSE06, which is on the r²SCAN+rVV10 structures. Of the checks against measurements that bear on such cells, r²SCAN+rVV10 passed none and missed 1, as the members' records say. A doped cell is one arrangement in one shape of cell, either of which can decide the sign of a change. Every method here puts undoped anatase, brookite and α-PbO₂-type TiO₂ below rutile, though all three are measured to lie above it."}], "members": [{"member": "n = 0", "r²SCAN+rVV10": -26.6, "PBEsol": -22.4, "LDA": -28.5, "HSE06": -6.2}, {"member": "n = 1 in 16 formula units, Ti₁₆O₂₉N₂", "r²SCAN+rVV10": -6.5, "PBEsol": -3.6, "LDA": -11.9, "HSE06": 12.1}, {"member": "n = 1 in 8 formula units, Ti₈O₁₃N₂", "note": "The α-PbO₂-type cell is partly rebuilt, since its framework has 7 bonds that the ideal phase lacks. The α-PbO₂-type cell is at the edge of what counts as that phase, since in r²SCAN+rVV10 and PBEsol its bonds or its shape have changed by more than the search itself allowed.", "r²SCAN+rVV10": -22.7, "PBEsol": -43.5, "HSE06": 20.3}], "agreement": {"margin": 1.5, "all methods": {"on_each_member's_sign": {"agree": 1, "disagree": 2}, "on_each_pair's_order": {"agree": 1, "disagree": 2}}, "PBEsol against r²SCAN+rVV10": {"on_each_member's_sign": {"agree": 3, "disagree": 0}, "on_each_pair's_order": {"agree": 2, "disagree": 1}, "mean_difference": -4.57, "mean_absolute_difference_as_percent_of_the_mean_size": 50.0, "mean_absolute_difference_in_changes_between_members_as_percent_of_their_mean_size": 124.4}, "HSE06 against r²SCAN+rVV10": {"on_each_member's_sign": {"agree": 1, "disagree": 2}, "on_each_pair's_order": {"agree": 2, "disagree": 1}, "mean_difference": 27.3, "mean_absolute_difference_as_percent_of_the_mean_size": 147.0, "mean_absolute_difference_in_changes_between_members_as_percent_of_their_mean_size": 121.4}, "LDA against r²SCAN+rVV10": {"on_each_member's_sign": {"agree": 2, "disagree": 0}, "on_each_pair's_order": {"agree": 1, "disagree": 0}, "mean_difference": -3.65, "mean_absolute_difference_as_percent_of_the_mean_size": 22.1, "mean_absolute_difference_in_changes_between_members_as_percent_of_their_mean_size": 17.4}}}]}